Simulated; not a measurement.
{"formula": "Cu5Al2Si", "space_group": "Pbam", "property": "plasma frequency and Fermi velocity", "method": {"name": "r²SCAN", "program": "The DFT code and BoltzTraP2 26.3.1", "known_error": "In our tests on 28 metals, its plasma frequencies missed the measured ones by 13% in the median and were mostly too high, most of all in the magnets Fe and FeSn, at 1.7 and 2.6 times the measured."}, "notes": ["BoltzTraP2 interpolated the bands from 3241 irreducible k-points. The sums over the Fermi surface are at 300 K, without spin–orbit coupling. The plasma frequency is Drude's, unscreened. All electrons are taken to have one mean free path λ, which isn't calculated. Correlations that make electrons heavier are left out."], "values": {"plasma_frequency_eV": 6.04, "rms_fermi_velocity_1e5_m_per_s": 7.86, "resistivity_times_mean_free_path_1e-16_ohm_m2": 12.0, "lowest_plasma_frequency_eV": 5.53, "highest_plasma_frequency_eV": 6.31, "resistivity_times_mean_free_path_along_best_axis_1e-16_ohm_m2": 10.8, "resistivity_times_mean_free_path_along_worst_axis_1e-16_ohm_m2": 13.8}, "structure": {"cell": {"a": 5.196, "b": 10.288, "c": 3.683}, "sites": [["Cu", "2a", 0, 0, 0], ["Cu", "4g", 0.0098, 0.2571, 0], ["Cu", "4h", 0.2366, 0.6185, 0.5], ["Al", "4h", 0.2288, 0.8661, 0.5], ["Si", "2c", 0, 0.5, 0]], "relaxed_in": "r²SCAN", "starting_structure": "a calculated one from the Alexandria database"}, "ground_state": {"method": "r²SCAN", "program": "dft", "energy_above_hull_meV_per_atom": 77, "magnetic_order": "none"}, "notes_on_the_results": {"notes": ["The plasma frequency is 6.31 eV along a, 6.24 along c and 5.53 along b, with a root mean square of 6.04. On their own k-mesh, these sums have 0.28 states per eV and atom at the Fermi level.", "The resistivity times λ is 10.8 × 10⁻¹⁶ Ω m² along a, 11.7 along c and 13.8 along b, with a harmonic mean of 12.0."]}, "run_times": {"this_property": ["r²SCAN single point with band energies, 14 runs (16 atoms, 240 k-points): from 13 s (bands at 80 k-points) to 69 s (bands at 648 k-points) on 16 vCPUs, summing to 8.9 min.", "BoltzTraP2, band interpolation and Boltzmann transport, 4 runs (16 atoms, 10 bands): from 22 s (80 irreducible k-points) to 30 s (1,190 irreducible k-points) on 4 vCPUs (AMD EPYC), summing to 97 s.", "BoltzTraP2, band interpolation and Boltzmann transport (16 atoms, 10 bands, 3,241 irreducible k-points): 51 s on 32 vCPUs (AMD EPYC).", "Together these used 2.9 vCPU-hours."]}}